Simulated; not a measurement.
{"formula": "CuH10C10P2O2I", "space_group": "C2", "property": "electric field gradients and quadrupole couplings", "method": {"name": "r²SCAN+rVV10", "program": "dft", "known_error": "In our tests on 74 crystals, 83 quadrupole couplings of various elements lay typically 10% from the measured ones, and within 25% four times in five, though small ones can be far off."}, "notes": ["The gradients are for atoms at rest. Vzz is the tensor's principal value of largest size. A coupling is the size of eQVzz/h, for the isotope's tabulated quadrupole moment Q (Stone, IAEA, INDC(NDS)-0833, 2021). A site's number counts its element's sites in the structure's order.", "Spin–orbit coupling is left out, which can move the gradients at and beside I. In our tests it moved some heavy elements' by next to nothing, and Bi's in Bi₂Se₃ by over half.", "Our tests had no ²H. Where water or a CH₃, NH₃ or NH₄ group turns, a measured coupling is an average, and can be far smaller.", "The remaining notes are on the crystal's structure and ground state.", "r²SCAN binds monovalent Cu in halides too weakly against divalent Cu and the metal, by 0.3 to 0.5 eV for each Cu atom in our tests against measurement. So it makes the real CuCl, CuBr and CuI unstable, and halides with less Cu too stable.", "r²SCAN+rVV10 puts Cu's and Ag's filled d levels too high, so such a compound's gap is typically 0.6 to 1.1 eV too narrow, and can close."], "caution": "Some of these results are doubtful; see the notes after them.", "structure": {"cell": {"a": 21.268, "b": 7.343, "c": 4.028, "beta": 91.37}, "sites": [["Cu", "2a", 0, 0.0002, 0], ["H", "4c", 0.0609, 0.4568, 0.1776], ["H", "4c", 0.12, 0.8647, 0.6324], ["H", "4c", 0.1587, 0.6186, 0.0729], ["H", "4c", 0.2458, 0.1655, 0.604], ["H", "4c", 0.2475, 0.4727, 0.809], ["C", "4c", 0.0986, 0.3865, 0.0533], ["C", "4c", 0.1538, 0.0985, 0.7557], ["C", "4c", 0.1542, 0.4774, 0.9945], ["C", "4c", 0.2045, 0.2165, 0.7267], ["C", "4c", 0.2049, 0.3948, 0.8417], ["P", "4c", 0.0849, 0.1631, 0.9502], ["O", "4c", 0.1604, 0.9279, 0.6308], ["I", "2b", 0, 0.7652, 0.5]], "relaxed_in": "r²SCAN+rVV10", "starting_structure": "a measured one from the Crystallography Open Database"}, "values": {"sites": {"Cu": {"Vzz_1e21_V_per_m2": -3.63, "asymmetry": 0.65, "Vzz_axis": "at 33° to its shortest bond (to P)", "isotope": "63Cu", "quadrupole_coupling_size_MHz": 19.3, "highest_NQR_line_MHz": 10.3}, "H1": {"Vzz_1e21_V_per_m2": 2.82, "asymmetry": 0.06, "isotope": "2H", "quadrupole_coupling_size_MHz": 0.195, "highest_NQR_line_MHz": 0.149}, "H2": {"Vzz_1e21_V_per_m2": 3.79, "asymmetry": 0.14, "isotope": "2H", "quadrupole_coupling_size_MHz": 0.262, "highest_NQR_line_MHz": 0.205}, "H3": {"Vzz_1e21_V_per_m2": 2.84, "asymmetry": 0.06, "isotope": "2H", "quadrupole_coupling_size_MHz": 0.196, "highest_NQR_line_MHz": 0.15}, "H4": {"Vzz_1e21_V_per_m2": 2.84, "asymmetry": 0.06, "isotope": "2H", "quadrupole_coupling_size_MHz": 0.196, "highest_NQR_line_MHz": 0.151}, "H5": {"Vzz_1e21_V_per_m2": 2.86, "asymmetry": 0.05, "isotope": "2H", "quadrupole_coupling_size_MHz": 0.198, "highest_NQR_line_MHz": 0.151}, "C1": {"Vzz_1e21_V_per_m2": 2.83, "asymmetry": 0.34}, "C2": {"Vzz_1e21_V_per_m2": -3.45, "asymmetry": 0.01}, "C3": {"Vzz_1e21_V_per_m2": 2.68, "asymmetry": 0.16}, "C4": {"Vzz_1e21_V_per_m2": 2.38, "asymmetry": 0.34}, "C5": {"Vzz_1e21_V_per_m2": 3.29, "asymmetry": 0.07}, "P": {"Vzz_1e21_V_per_m2": -7.5, "asymmetry": 0.12}, "O": {"Vzz_1e21_V_per_m2": 15.1, "asymmetry": 0.81, "isotope": "17O", "quadrupole_coupling_size_MHz": 9.35, "highest_NQR_line_MHz": 2.55}, "I": {"Vzz_1e21_V_per_m2": -14.7, "asymmetry": 0.54, "isotope": "127I", "quadrupole_coupling_size_MHz": 245, "highest_NQR_line_MHz": 69.9}}}, "ground_state": {"method": "r²SCAN+rVV10", "program": "dft", "energy_above_hull_meV_per_atom": 258, "magnetic_order": "none"}, "notes_on_the_results": {"notes": ["By Löwdin's projections, Cu's d orbitals hold 9.77 electrons, and dxy + dx²−y² − (dxz + dyz)/2 − dz² is +0.04, with z along the axis of Vzz. These counts move charge from anions to cations, so they compare only between sites with like neighbours, and to about 0.03 electron. A positive imbalance makes Vzz more positive, but uneven p orbitals, which aren't counted, often outweigh it.", "Where the asymmetry is near 1, Vzz's sign and axis say little."]}, "run_times": {"this_property": ["r²SCAN+rVV10 single point with electric field gradients (26 atoms, 120 k-points): 18 s on 16 vCPUs (AMD EPYC).", "r²SCAN+rVV10 single point (26 atoms, 120 k-points): 33 s on 16 vCPUs (AMD EPYC).", "Together these used 14 vCPU-minutes."]}}